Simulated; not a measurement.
{"formula": "Ba3RhO6", "space_group": "C2/m", "property": "magnetic ground state among collinear orders", "method": {"name": "r²SCAN", "program": "dft", "known_error": "On insulators without a U in our tests, it told rightly whether a magnet has a net moment or is an antiferromagnet in 124 of 135, missed measured ordered moments by 0.4 μB on average, and gave an order to 9 of 22 that really have none. Its competing phases and elements may have used one too. Put on one zero, their energies agreed within 0.13 meV per atom in nine of ten, but about one magnetic run in fifty ended in another state."}, "notes": ["The moments are spins alone, and a site's is that within a sphere whose radius is about 0.4 of its atom's shortest bond. That holds only a third to three quarters of a 4d or 5d ion's spin.", "A label such as O1 counts that element's sites, in the structure's order."], "caution": "Some of these results are doubtful; see the notes after them.", "values": {"magnetic_order": "antiferromagnetic", "kind_of_order_is_decided_in_this_method": true, "net_moment_μB_per_formula_unit": 0.0, "site_moments_μB": {"Rh": [1.3, -1.3], "O1": [0.21, -0.21], "O2": [0.16, -0.16]}, "list_of_orders": [{"order": "the ground state's order (spins opposed in half of the Rh–Rh pairs at 6.03 Å, all at 6.04 Å, all at 6.32 Å and half at 6.34 Å)", "energy_meV_per_magnetic_atom": -17.8}, {"order": "spins opposed in all of the Rh–Rh pairs at 6.03 Å, none at 6.04 Å, none at 6.32 Å and all at 6.34 Å", "energy_meV_per_magnetic_atom": -17.5}, {"order": "spins opposed in half of the Rh–Rh pairs at 6.03 Å, all at 6.04 Å, none at 6.32 Å and half at 6.34 Å", "energy_meV_per_magnetic_atom": -16.2}, {"order": "spins opposed in all of the Rh–Rh pairs at 6.03 Å, none at 6.04 Å, all at 6.32 Å and none at 6.34 Å", "energy_meV_per_magnetic_atom": -13.1}, {"order": "parallel spins", "energy_meV_per_magnetic_atom": 0}]}, "structure": {"cell": {"a": 10.429, "b": 6.042, "c": 6.323, "beta": 123.17}, "sites": [["Ba", "2a", 0, 0, 0], ["Ba", "4i", 0.2403, 0, 0.725], ["Rh", "2d", 0, 0.5, 0.5], ["O", "4i", 0.2931, 0, 0.2062], ["O", "8j", 0.0545, 0.2745, 0.3455]], "relaxed_in": "r²SCAN", "starting_structure": "a calculated one from the Alexandria database"}, "ground_state": {"method": "r²SCAN", "program": "dft", "energy_above_hull_meV_per_atom": 43}, "notes_on_the_results": {"notes": ["By their coarse meshes of k-points, the list's energies can be several meV off.", "Spins are opposed in half of the Rh–Rh pairs at 6.03 Å and in all at 6.04 Å. The spins form alternating (1 1 −1) layers, 4.4 Å apart. With its spins parallel, the net moment is 3.00 μB per formula unit, which counts the spin outside the spheres too.", "This is the lowest state found from seven collinear starts. The list's distances and energies, per Rh, are from rougher runs with fewer k-points, on the structure relaxed from parallel spins. With the full k-points, and relaxed only where that promised a gain, this state lies 17.8 meV per Rh below parallel spins. Relaxing this order promised next to no gain, so its structure is the one to which the parallel start relaxed. The list leaves out further states, from −7.2 up.", "Without a U, the gap in r²SCAN of a compound with moments on an open d shell can be several times too narrow.", "The ground state leaves out spin–orbit coupling, which is strong on Rh, and can change or remove the moments, and with them the order and any gap."]}}